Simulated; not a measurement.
{"material": "amorphous SiO₂/largely crystalline HfO₂ with an oxide layer of 75% V and 25% Lu", "family": "dipole layers between amorphous silica and largely crystalline hafnia", "design": {"dopant": "Lu", "codopant": "V", "share": 75}, "added_cations_1e14_per_cm2": {"Lu": 1.81, "V": 5.44}, "method": "Learned potentials made this structure. NEP89 quenched the two films, and PET-MAD relaxed them, and then, with every mass set to 25 u, melted the middle of the stack at 5000 K, held it at 3200 K for 4.5 ps, cooled it to 1400 K in 9 ps and then to 100 K, and relaxed it. r²SCAN at 500 eV (PAW, Γ point, dipole correction) then relaxed it for up to 12 steps, towards 0.12 eV/Å. Atoms tagged 0 stayed where the potentials put them, and those tagged 2 moved as one body. The undoped stacks' and crystalline oxides' values were calculated beforehand in the DFT code, with the same PAW files. A threshold shift is the vacuum step of a blank, which is the same stack with a layer of HfO₂, less this stack's.", "check_against_measurements": "This method missed its check: for six elements, differences between mean shifts were 0.32 V off, where 0.25 was allowed and predicting no change gives 0.44. That supports a large change's direction, and not its size. The other quantities are unchecked. No measured shift was compared for Lu. No measured shift was compared for V.", "limits": "There is no silicon channel, gate metal or fixed charge, and the layer was put at the interface by hand. The potentials have no explicit long-range electrostatics. PET-MAD's energies favour large dipoles more than r²SCAN's do, so it probably exaggerates differences between layers. The slab's free faces can set its gap. The melt's height is fixed by an assumed volume for each oxide, which the added thickness mostly repeats.", "note": "This is one small glass. Its step scatters from glass to glass by 0.6 to 1.2 V, depending on the layer, so only the mean of many is a prediction. A state's shares are as the DFT code divides it among the atoms, and another division would give other shares.", "zero_of_the_shifts": "The blank only adds HfO₂ to HfO₂, which should shift nothing, yet its vacuum step lies 0.26 ± 0.05 V from that of the stack with no layer, for an unknown cause. So the zero of these shifts is unsure by about that much, and those from the blank were mostly more negative than the measured ones. This layer's mean shift is negative from the blank and positive from the stack with no layer, so the calculation doesn't show which way it moves a threshold.", "threshold_shift_of_all_cells_V": {"mean": -0.112, "standard_error": 0.066, "cells": 127, "mean_from_the_stack_with_no_layer": 0.15}, "r2SCAN": {"vacuum_step_hafnia_less_silica_eV": -2.035, "slab_gap_eV": 1.728, "highest_filled_state_shares": {"Si": 0.04, "O": 0.86, "Hf": 0.0, "V": 0.0, "Lu": 0.1}, "lowest_empty_state_shares": {"Si": 0.0, "O": 0.25, "Hf": 0.02, "V": 0.72, "Lu": 0.0}, "threshold_shift_V": 0.788, "largest_force_left_eV_per_angstrom": 0.096, "dopants": {"Lu": {"effective_coordination_number": 4.74, "oxygen_bond_angstrom": 2.152, "share_of_its_oxygens_on_Si": 0.4, "share_of_its_oxygens_on_Hf": 0.4}, "V": {"effective_coordination_number": 3.79, "oxygen_bond_angstrom": 1.711, "share_of_its_oxygens_on_Si": 0.46, "share_of_its_oxygens_on_Hf": 0.33}}, "Si_O_Si_bridges": 39, "oxygens_on_one_Si": 18, "O_O_bonds": 0}, "structure_from_the_learned_potentials": {"cell_angstrom": [10.5, 10.5, 30.0], "elements": "Si O O O O O O Si O Si O O Si O Si Si O O O O O O O Si O Si Si Si O Si O O Si O Si O O O Si Si O O O O O O Si Si O O O O O O Si Si O O O O O Si Si O O O O Si O Si O Si Hf O O Hf O O Hf Hf Hf O O Hf O O Hf O O O O O O Hf Hf O O Hf O O O O O O O O Hf O O Hf O O Hf Hf O O Hf O O O O O O Hf O Hf O O O Hf O O O Hf Hf Hf Hf O O O O O Hf Hf O O V Lu O V O O O V O O O O O V V O Lu O O O O O O V", "tags": "11101010101011101001100101010110001111101001011000011100110100110100000121111222111222112121221211121112111222122122121122212111121221212121222211111111111111111111111111", "positions_angstrom": [[6.772, 6.562, 11.784], [3.775, 1.315, 12.228], [2.357, 2.32, 15.248], [4.388, 4.452, 6.249], [0.668, 10.464, 10.881], [7.135, 4.186, 6.182], [1.554, 4.863, 13.637], [8.097, 5.47, 6.558], [6.236, 5.456, 12.885], [2.338, 1.19, 5.993], [6.34, 1.221, 10.009], [5.652, 2.505, 7.626], [4.735, 7.791, 9.715], [7.533, 5.873, 10.54], [9.168, 7.639, 13.374], [0.326, 8.301, 8.618], [7.746, 7.547, 12.611], [5.387, 7.601, 8.227], [7.51, 8.94, 7.16], [7.435, 2.153, 12.286], [2.218, 6.857, 11.927], [2.685, 3.723, 7.961], [7.8, 0.941, 7.751], [1.197, 3.945, 10.663], [9.202, 10.196, 5.605], [6.675, 2.548, 10.923], [0.176, 9.542, 5.936], [2.144, 6.747, 10.311], [9.549, 5.746, 5.857], [3.767, 2.505, 11.198], [1.634, 7.294, 14.453], [5.148, 8.707, 5.965], [6.307, 1.23, 8.398], [0.181, 9.492, 7.55], [1.761, 0.986, 16.012], [5.625, 7.442, 11.095], [8.602, 10.424, 11.62], [3.612, 6.596, 9.695], [7.402, 4.882, 9.274], [5.132, 10.328, 6.221], [6.689, 7.462, 21.029], [1.743, 5.409, 6.021], [5.978, 4.854, 8.463], [1.248, 5.426, 10.026], [0.517, 6.892, 7.828], [3.467, 1.924, 9.69], [5.214, 5.304, 14.127], [0.481, 6.482, 6.254], [0.49, 7.967, 5.468], [2.345, 2.781, 5.536], [3.814, 0.568, 5.676], [4.226, 9.222, 10.144], [1.514, 8.118, 9.717], [10.413, 3.932, 11.691], [2.765, 4.144, 6.391], [6.256, 7.944, 6.896], [7.63, 3.424, 9.945], [9.563, 9.391, 17.603], [8.501, 5.274, 8.133], [5.235, 3.262, 11.181], [6.557, 0.323, 5.558], [7.849, 10.387, 6.489], [7.755, 0.63, 12.853], [9.543, 8.559, 9.6], [1.267, 0.123, 5.364], [0.962, 2.771, 9.582], [5.297, 0.058, 7.847], [2.272, 2.344, 8.707], [1.971, 1.234, 7.577], [5.749, 4.013, 7.072], [7.004, 6.656, 6.278], [2.357, 6.299, 13.412], [9.921, 2.231, 24.201], [9.666, 2.38, 18.602], [9.947, 3.936, 20.707], [9.086, 7.525, 18.296], [7.216, 4.036, 20.921], [3.523, 3.979, 24.628], [2.081, 7.478, 23.106], [4.672, 5.728, 24.194], [3.18, 3.624, 19.275], [1.82, 2.163, 18.999], [9.88, 7.578, 20.149], [9.92, 5.73, 24.209], [5.921, 5.729, 22.609], [5.963, 0.478, 24.575], [0.436, 2.102, 20.412], [3.393, 8.332, 16.296], [8.772, 7.481, 24.636], [1.793, 7.398, 21.012], [8.775, 0.487, 24.636], [1.862, 0.463, 20.965], [8.773, 3.978, 24.631], [4.67, 9.225, 24.2], [0.639, 9.132, 20.52], [0.671, 9.223, 22.624], [1.604, 9.31, 18.89], [8.564, 3.973, 19.249], [7.601, 7.093, 16.939], [0.714, 3.981, 24.574], [7.739, 5.896, 19.191], [1.97, 3.997, 20.947], [0.218, 1.353, 16.311], [3.199, 9.227, 22.812], [7.535, 9.179, 19.036], [2.864, 0.581, 17.079], [9.56, 10.138, 15.675], [8.45, 2.231, 22.812], [0.715, 0.48, 24.574], [7.336, 7.48, 23.102], [7.222, 2.254, 19.035], [3.523, 7.478, 24.626], [9.922, 9.229, 24.211], [6.106, 5.694, 20.345], [8.45, 9.232, 22.825], [3.195, 5.728, 22.811], [6.126, 9.273, 20.445], [0.678, 2.229, 22.618], [4.744, 4.163, 20.418], [5.425, 5.804, 18.329], [0.669, 5.733, 22.622], [3.202, 2.227, 22.817], [5.964, 3.985, 24.574], [5.916, 2.344, 20.518], [3.524, 0.476, 24.63], [2.954, 0.224, 19.033], [9.63, 3.399, 14.222], [4.265, 1.794, 19.649], [3.967, 3.34, 17.297], [7.338, 0.481, 23.108], [6.914, 0.55, 20.968], [8.448, 5.731, 22.821], [5.963, 7.475, 24.57], [0.75, 5.711, 20.442], [7.334, 3.981, 23.102], [8.446, 0.494, 18.682], [4.67, 2.228, 24.207], [10.088, 5.485, 18.68], [5.924, 2.235, 22.624], [0.26, 7.053, 16.97], [0.714, 7.48, 24.584], [5.924, 9.224, 22.617], [2.085, 3.978, 23.102], [2.087, 0.477, 23.103], [3.919, 6.18, 13.771], [2.494, 5.073, 16.128], [0.922, 5.542, 17.247], [4.599, 9.946, 12.087], [4.597, 3.83, 14.528], [6.68, 5.704, 17.132], [0.081, 4.357, 16.489], [1.32, 10.097, 15.188], [10.27, 8.332, 12.41], [2.57, 8.711, 14.992], [9.841, 0.337, 20.224], [5.925, 5.695, 15.544], [3.605, 9.107, 13.757], [4.452, 9.518, 19.574], [8.732, 0.707, 14.157], [10.368, 4.537, 13.315], [3.349, 3.663, 15.782], [2.046, 5.311, 18.747], [9.107, 2.754, 16.222], [9.13, 8.416, 14.767], [2.608, 3.655, 11.433], [7.734, 4.267, 17.164], [9.564, 6.037, 13.545], [8.204, 0.851, 16.724], [6.412, 10.313, 12.994], [9.943, 9.488, 11.083]]}, "structure_after_r2SCAN": {"cell_angstrom": [10.5, 10.5, 30.0], "elements": "Si O O O O O O Si O Si O O Si O Si Si O O O O O O O Si O Si Si Si O Si O O Si O Si O O O Si Si O O O O O O Si Si O O O O O O Si Si O O O O O Si Si O O O O Si O Si O Si Hf O O Hf O O Hf Hf Hf O O Hf O O Hf O O O O O O Hf Hf O O Hf O O O O O O O O Hf O O Hf O O Hf Hf O O Hf O O O O O O Hf O Hf O O O Hf O O O Hf Hf Hf Hf O O O O O Hf Hf O O V Lu O V O O O V O O O O O V V O Lu O O O O O O V", "tags": "11101010101011101001100101010110001111101001011000011100110100110100000121111222111222112121221211121112111222122122121122212111121221212121222211111111111111111111111111", "positions_angstrom": [[6.735, 6.574, 11.774], [3.8, 1.378, 12.24], [2.206, 2.396, 15.225], [4.388, 4.452, 6.249], [0.676, 10.465, 10.866], [7.135, 4.186, 6.182], [1.534, 4.925, 13.61], [8.097, 5.47, 6.558], [6.169, 5.491, 12.885], [2.338, 1.19, 5.993], [6.33, 1.226, 10.013], [5.652, 2.505, 7.626], [4.718, 7.806, 9.699], [7.505, 5.855, 10.554], [9.128, 7.678, 13.349], [0.326, 8.301, 8.618], [7.712, 7.567, 12.585], [5.387, 7.601, 8.227], [7.51, 8.94, 7.16], [7.391, 2.207, 12.285], [2.196, 6.907, 11.909], [2.685, 3.723, 7.961], [7.8, 0.941, 7.751], [1.196, 3.971, 10.636], [9.202, 10.196, 5.605], [6.658, 2.572, 10.9], [0.176, 9.542, 5.936], [2.143, 6.766, 10.297], [9.549, 5.746, 5.857], [3.766, 2.547, 11.186], [1.58, 7.37, 14.434], [5.148, 8.707, 5.965], [6.307, 1.23, 8.398], [0.181, 9.492, 7.55], [1.629, 1.062, 16.0], [5.609, 7.472, 11.08], [8.612, 10.496, 11.664], [3.612, 6.596, 9.695], [7.4, 4.882, 9.27], [5.132, 10.328, 6.221], [6.553, 7.449, 21.012], [1.743, 5.409, 6.021], [5.978, 4.854, 8.463], [1.24, 5.452, 10.008], [0.517, 6.892, 7.828], [3.456, 1.925, 9.699], [5.135, 5.358, 14.117], [0.481, 6.482, 6.254], [0.49, 7.967, 5.468], [2.345, 2.781, 5.536], [3.814, 0.568, 5.676], [4.181, 9.232, 10.119], [1.525, 8.136, 9.695], [10.406, 3.982, 11.662], [2.765, 4.144, 6.391], [6.256, 7.944, 6.896], [7.637, 3.418, 9.921], [9.475, 9.428, 17.61], [8.501, 5.274, 8.133], [5.227, 3.31, 11.131], [6.557, 0.323, 5.558], [7.849, 10.387, 6.489], [7.726, 0.7, 12.868], [9.544, 8.57, 9.609], [1.267, 0.123, 5.364], [0.956, 2.783, 9.571], [5.297, 0.058, 7.847], [2.272, 2.344, 8.707], [1.971, 1.234, 7.577], [5.749, 4.013, 7.072], [7.004, 6.656, 6.278], [2.314, 6.378, 13.403], [9.779, 2.217, 24.183], [9.534, 2.359, 18.624], [9.806, 3.94, 20.694], [8.948, 7.569, 18.295], [7.071, 4.023, 20.898], [3.381, 3.966, 24.61], [1.939, 7.464, 23.088], [4.53, 5.714, 24.176], [3.036, 3.62, 19.248], [1.678, 2.162, 18.977], [9.766, 7.588, 20.138], [9.778, 5.716, 24.192], [5.779, 5.715, 22.591], [5.821, 0.464, 24.557], [0.309, 2.105, 20.394], [3.292, 8.461, 16.279], [8.63, 7.467, 24.618], [1.674, 7.379, 20.996], [8.633, 0.473, 24.618], [1.758, 0.45, 20.941], [8.631, 3.965, 24.613], [4.528, 9.212, 24.182], [0.542, 9.133, 20.497], [0.529, 9.21, 22.606], [1.522, 9.291, 18.871], [8.428, 3.963, 19.23], [7.493, 7.112, 16.939], [0.572, 3.968, 24.556], [7.596, 5.886, 19.176], [1.831, 3.978, 20.928], [0.089, 1.405, 16.338], [3.057, 9.213, 22.794], [7.455, 9.156, 19.047], [2.737, 0.649, 17.057], [9.465, 10.172, 15.682], [8.308, 2.217, 22.794], [0.573, 0.466, 24.556], [7.194, 7.466, 23.085], [7.079, 2.244, 19.02], [3.381, 7.464, 24.609], [9.78, 9.216, 24.194], [5.965, 5.691, 20.321], [8.308, 9.218, 22.807], [3.053, 5.715, 22.793], [6.018, 9.265, 20.424], [0.536, 2.215, 22.601], [4.606, 4.164, 20.376], [5.299, 5.83, 18.304], [0.527, 5.719, 22.605], [3.06, 2.213, 22.8], [5.822, 3.971, 24.557], [5.776, 2.341, 20.499], [3.382, 0.462, 24.613], [2.846, 0.226, 18.997], [9.625, 3.432, 14.176], [4.117, 1.812, 19.634], [3.819, 3.385, 17.267], [7.196, 0.467, 23.09], [6.787, 0.543, 20.949], [8.306, 5.718, 22.804], [5.821, 7.461, 24.552], [0.612, 5.708, 20.418], [7.192, 3.968, 23.085], [8.337, 0.509, 18.682], [4.528, 2.214, 24.189], [9.937, 5.5, 18.677], [5.782, 2.221, 22.606], [0.116, 7.073, 16.96], [0.572, 7.467, 24.566], [5.782, 9.21, 22.6], [1.943, 3.964, 23.084], [1.945, 0.463, 23.086], [3.873, 6.291, 13.793], [2.322, 5.123, 16.125], [0.756, 5.553, 17.232], [4.591, 9.984, 12.059], [4.462, 3.906, 14.506], [6.574, 5.718, 17.137], [-0.108, 4.367, 16.494], [1.212, 10.182, 15.151], [10.238, 8.376, 12.396], [2.484, 8.81, 14.961], [9.734, 0.32, 20.227], [5.852, 5.712, 15.539], [3.538, 9.199, 13.736], [4.364, 9.542, 19.538], [8.656, 0.831, 14.207], [10.352, 4.586, 13.281], [3.205, 3.732, 15.753], [1.886, 5.306, 18.727], [8.934, 2.756, 16.116], [9.056, 8.472, 14.734], [2.599, 3.686, 11.416], [7.601, 4.257, 17.154], [9.548, 6.084, 13.532], [8.084, 0.856, 16.731], [6.397, 10.359, 13.017], [9.919, 9.533, 11.075]]}, "run_times": ["melt and quench of 2 cells with the learned potential PET-MAD, 64 runs (170 atoms): 2,165 to 5,495 s each on 4 vCPUs (AMD EPYC, Intel Xeon).", "r²SCAN relaxation, 128 runs (170 atoms): 115 to 897 s each on 16 vCPUs (AMD EPYC, Intel Xeon).", "HSE06 single point, 4 runs (170 atoms): 672 to 1,406 s each on 16 vCPUs (AMD EPYC, Intel Xeon)."]}